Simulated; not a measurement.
{"formula": "Sc5Se4S", "space_group": "I4/m", "property": "relaxed structure and formation energy", "method": {"name": "r²SCAN", "program": "dft", "known_error": "On compounds other than oxides and halides in our tests, it missed measured formation enthalpies by 0.06 eV per atom and volumes by 1.6% on average. Its competing phases and elements may have used any of our builds. Put on one zero, their energies agreed within 0.13 meV per atom in nine of ten, but about one magnetic run in fifty ended in another state."}, "notes": ["A learned potential took the relaxation's first steps, and DFT finished it. No distortion of lower symmetry was looked for, except any that an order of spins or orbitals brings, so the crystal may be unstable against one.", "The hull is built from a list of measured and predicted phases of these elements, in the same method. Most of those were relaxed by a learned potential and then loosely by DFT, which in a few left the potential's cell as it was.", "In our tests the cohesive energies of 22 transition metals missed by 0.4 eV per atom on average, and a compound carries its elements' errors in proportion.", "The states at the Fermi level are averaged over about 0.1 eV.", "A label such as Sc1 counts that element's sites, in the structure's order.", "The formation energy is relative to hcp Sc (ferromagnetic in r²SCAN, unlike the real metal; the moments lower that metal by about 40 meV per Sc atom), trigonal Se and orthorhombic S₈.", "Our list of phases has no other structure of this formula, so none was compared."], "values": {"formation_energy_eV_per_atom": -1.872, "energy_above_hull_meV_per_atom": 36, "cohesive_energy_eV_per_atom": 5.19, "band_gap_eV": 0.0, "states_at_fermi_level_per_eV_per_atom": 0.38, "unenhanced_sommerfeld_coefficient_mJ_per_K2_per_mol_of_atoms": 0.89, "density_g_per_cm3": 4.78, "volume_Å3_per_atom": 19.9, "magnetic_order": "none", "dimensions_of_bonding": 3, "is_polar": false, "nearest_neighbours_Å": {"Sc–S": 2.49, "Sc–Se": 2.71}, "neighbours": {"Sc1": "2 S at 2.70 Å, 4 Se at 2.72 Å and 8 Sc at 3.67 Å [ScS₂Se₄ octahedron]", "Sc2": "1 S at 2.49 Å, 5 Se at 2.71 to 2.89 Å and 4 Sc (2 at 3.52 and 2 at 3.67 Å) [ScSSe₅ octahedron, angles 83 to 96°]", "Se": "6 Sc at 2.71 to 2.89 Å", "S": "6 Sc (4 at 2.49 and 2 at 2.70 Å)"}, "lowest_mixture_of_other_formulas": [{"formula": "ScSe", "space_group": "P6_3/mmc", "share_of_atoms": 0.6, "formation_energy_eV_per_atom": -1.836, "structure_is_by_analogy": true}, {"formula": "Sc2SeS", "space_group": "P6_3/mmc", "share_of_atoms": 0.4, "formation_energy_eV_per_atom": -2.017, "structure_is_by_analogy": true}], "energy_above_that_mixture_meV_per_atom": 36}, "structure": {"cell": {"a": 8.586, "c": 5.397}, "sites": [["Sc", "2a", 0, 0, 0], ["Sc", "8h", 0.2261, 0.4062, 0], ["Se", "8h", 0.0937, 0.6969, 0], ["S", "2b", 0, 0, 0.5]], "relaxed_in": "r²SCAN", "before_relaxation": {"source": "a calculated one from the Alexandria database", "space_group": "I4/m", "cell": {"a": 8.598, "c": 5.425}, "sites": [["Sc", "2a", 0, 0, 0], ["Sc", "8h", 0.2255, 0.405, 0], ["Se", "8h", 0.0935, 0.6959, 0], ["S", "2b", 0, 0, 0.5]]}}, "notes_on_the_results": {"notes": ["Through its 4 Se and 2 S, Sc1 shares edges with 12 Sc, and corners with 6 Sc (Sc–S/Se–Sc 173 to 180°). Through its 5 Se and 1 S, Sc2 shares edges with 12 Sc, and corners with 6 Sc (Sc–S/Se–Sc 169 to 180°).", "The ScSe in the mixture lies 33 meV per atom below a measured form, which is in space group Fm-3m (COD 1537916).", "The relaxed crystal is itself among the listed phases, one from Alexandria.", "No lower state came from starting with parallel spins."]}, "run_times": {"relaxation_and_ground_state": ["The learned potential PET-MAD, first guess at the structure, which DFT may not use (10 atoms): 10 s on 4 vCPUs (Intel Xeon).", "r²SCAN single point, 5 runs (10 atoms): from 5 s (45 k-points, spin-polarised) to 14 s (500 k-points) on 4 vCPUs, summing to 48 s.", "r²SCAN relaxation (10 atoms, 180 k-points, 8 steps): 19 s on 4 vCPUs (Intel Xeon 6975P-C).", "r²SCAN single point with band energies (10 atoms, 256 k-points, bands at 191 k-points): 29 s on 4 vCPUs (Intel Xeon 6975P-C).", "Together these used 7.1 vCPU-minutes."]}}